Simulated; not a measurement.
{"formula": "C26H20N4O18Tb2", "space_group": "P-1", "property": "surface energy and band edges", "of": {"face": "(1 -1 0)", "termination": "H (out of C2H2O), with H at 0.58 Å, O (out of CO) at 0.70 Å, H (out of CH) at 0.87 Å, H (out of HO) at 0.96 Å, O (out of HO) at 1.11 Å, C (out of CH) at 1.27 Å, C (out of CO) at 1.42 Å, O at 1.81 Å, C2HO (out of C2H2O) at 2.11 Å and C at 2.31 Å beneath it as cut"}, "method": {"name": "r²SCAN+rVV10 on a slab, with HSE06 for the band edges that are marked so", "program": "our DFT code", "known_error": "In our tests on ten faces, ionisation energies were on average 0.4 eV off in HSE06 and 0.8 in r²SCAN, and up to 1.1 and 1.7 too low (MgO), and seven faces' affinities 0.3 and 0.4 eV off on average, and up to 0.9 and 1.2; the surface energy is untested."}, "notes": ["The cut isn't flat, but goes round some atoms.", "The band edges leave out the 4f levels of Tb, which may really lie in the gap and set the ionisation energy or the affinity.", "The slab is bare and stoichiometric. A learned potential (PET-OMat) chose its cut and starting positions, from which r²SCAN+rVV10 relaxed it, with its middle held. A reconstruction may have been missed.", "The remaining notes are on the crystal's structure and ground state.", "Tb is calculated as trivalent, with its 4f electrons held in the core, so their moment and levels are left out. Its PAW file is pslibrary's, regenerated with an added f projector that was set by agreement with VASP.", "Tb's filled 4f level can really lie above the anions' bands, and narrow the gap greatly.", "The gap in r²SCAN+rVV10 is usually too narrow, unless a real 4f level lies inside it."], "structure": {"cell": {"a": 8.231, "b": 9.695, "c": 9.79, "alpha": 101.66, "beta": 108.87, "gamma": 101.38}, "sites": [["N", "2i", 0.1344, 0.3326, 0.0051], ["N", "2i", 0.2678, 0.0587, 0.3441], ["H", "2i", 0.0557, 0.1208, 0.0129], ["H", "2i", 0.1467, 0.0188, 0.4917], ["H", "2i", 0.2064, 0.5398, 0.9819], ["H", "2i", 0.2173, 0.6457, 0.2163], ["H", "2i", 0.2541, 0.5975, 0.6902], ["H", "2i", 0.279, 0.7645, 0.774], ["H", "2i", 0.3498, 0.8216, 0.0944], ["H", "2i", 0.3773, 0.4653, 0.8216], ["H", "2i", 0.3788, 0.2035, 0.752], ["H", "2i", 0.3832, 0.0885, 0.1908], ["Tb", "2i", 0.0967, 0.3487, 0.3299], ["C", "2i", 0.0804, 0.7167, 0.429], ["C", "2i", 0.1324, 0.1901, 0.9685], ["C", "2i", 0.1726, 0.818, 0.3621], ["C", "2i", 0.191, 0.9671, 0.4073], ["C", "2i", 0.2075, 0.9805, 0.8344], ["C", "2i", 0.2204, 0.1413, 0.8783], ["C", "2i", 0.2207, 0.4306, 0.9532], ["C", "2i", 0.233, 0.7625, 0.2511], ["C", "2i", 0.311, 0.3859, 0.8637], ["C", "2i", 0.3125, 0.2407, 0.8254], ["C", "2i", 0.306, 0.8585, 0.1848], ["C", "2i", 0.3232, 0.0062, 0.2332], ["C", "2i", 0.4879, 0.5059, 0.576], ["O", "2i", 0.01, 0.7704, 0.5151], ["O", "2i", 0.0452, 0.3749, 0.0873], ["O", "2i", 0.0652, 0.8931, 0.8256], ["O", "2i", 0.0778, 0.5842, 0.3932], ["O", "2i", 0.2146, 0.6603, 0.7567], ["O", "2i", 0.2911, 0.2, 0.3898], ["O", "2i", 0.329, 0.4755, 0.5696], ["O", "2i", 0.3351, 0.9455, 0.8093], ["O", "2i", 0.3737, 0.4555, 0.3076]], "relaxed_in": "r²SCAN+rVV10", "starting_structure": "a measured one from the Crystallography Open Database", "slab": {"atoms": 210, "thickness_A": 20.4, "surface_cell": {"a": 9.79, "b": 11.41, "gamma": 66.1}}}, "values": {"surface_energy_J_per_m2": 0.27, "ionisation_energy_eV": 6.84, "electron_affinity_eV": 3.39, "ionisation_energy_hse06_eV": 7.42, "electron_affinity_hse06_eV": 3.01, "gap_at_face_eV": 3.44, "tensile_surface_stress_averaged_over_directions_N_per_m": 0.1, "outer_atoms_move_out_from_slab_middle_A": {"H": -0.53}}, "ground_state": {"method": "r²SCAN+rVV10", "program": "our DFT code", "energy_above_hull_meV_per_atom": 280, "magnetic_order_without_4f_moments": "none"}, "notes_on_the_results": {"notes": ["The cut breaks 2.0 Tb–O (2.29 Å) bonds per nm², besides 2.0 H···O (1.84 Å) hydrogen bonds, for the two new faces together."]}, "run_times": {"this_property": ["The learned potential PET-OMat, first guess at the structure, which DFT may not use (70 atoms): 43 s on 4 vCPUs (AMD EPYC).", "The learned potential PET-OMat, screening and relaxations of candidate slabs, 6 runs: from 8 s (at most 128 atoms) to 30 min (at most 200 atoms, 9 faces) on 16 vCPUs, summing to 45 min.", "Our DFT code, r²SCAN+rVV10 relaxation in a fixed cell, 6 runs (4 k-points, cell with vacuum): from 2.1 min (140 atoms, 13 steps) to 5.3 min (210 atoms, 9 steps) on 16 vCPUs (Intel Xeon), summing to 21 min.", "Our DFT code, r²SCAN+rVV10 single point, 12 runs: from 22 s (70 atoms, 3×3×3 k-mesh) to 2.4 min (210 atoms, 6 k-points, cell with vacuum) on 16 vCPUs, summing to 11 min.", "Our DFT code, r²SCAN+rVV10 single point with band energies, 5 runs: from 6 s (70 atoms, 12 k-points, bands at 1 k-point) to 3.3 min (210 atoms, 9 k-points, bands at 17 k-points, cell with vacuum) on 16 vCPUs, summing to 9.6 min.", "Our DFT code, HSE06 single point with band energies (70 atoms, 12 k-points, bands at 3 k-points): 5.6 min on 32 vCPUs (Intel Xeon).", "Our DFT code, HSE06 single point, 3 runs (140 atoms, 4 k-points, cell with vacuum): 2.9 to 4.4 h each on 32 vCPUs (Intel Xeon), summing to 11 h.", "Together these used 388 vCPU-hours.", "These runs were for 3 cuts of its faces together."]}}